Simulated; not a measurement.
{"formula": "CsF", "space_group": "Fm-3m", "property": "the gap's shift by zero-point motion and by warming, and its slope", "method": {"name": "the gap with temperature, starting from the crystal as relaxed in r²SCAN", "program": "VASP 6.6.1; our DFT code; the learned potential PET-OMAD; the learned potential PET-MAD", "settings": {"functional": "r2SCAN"}, "run_in": "r²SCAN", "by_quantity": ["band gap: r²SCAN's gap plus its shift to 300 K, by r²SCAN's harmonic phonons, and in part a learned potential's expansion of a structure that it relaxed and DFT didn't", "slope of the gap with temperature, zero-point shift of the gap: r²SCAN's harmonic phonons, and in part a learned potential's expansion of a structure that it relaxed and DFT didn't"], "in_general": "Second-order perturbation theory (Allen, Heine and Cardona, non-adiabatic) shifts the ground state's band edges by PBEsol's or r²SCAN's harmonic phonons, corrected for long polar waves. Thermal expansion comes from a learned potential, which relaxes the crystal itself, and its effect from the ground state's method. Anharmonicity, spin–orbit coupling and excitons are omitted. PBE's zero-point shifts mostly lie within 25% of measured ones (Miglio and others, 2020), and slopes are usually too gentle. A run that names no functional takes r²SCAN where the tool allows that for the crystal, and otherwise PBEsol. In our tests on 15 crystals, r²SCAN's zero-point shifts were 40% over measured ones at the median. PBEsol's shifts are ABINIT's or Quantum ESPRESSO 7.5's, with our own pseudopotentials. r²SCAN's are VASP's, from displaced supercells. Our scripts join the sums and work out α, the expansion, supercells' force constants and, outside ABINIT, the longest waves."}, "caution": "Some of these results are doubtful; see the notes after them.", "structure": {"cell": {"a": 6.012}, "sites": [["Cs", "4a", 0, 0, 0], ["F", "4b", 0.5, 0.5, 0.5]], "relaxed_in": "r²SCAN", "starting_structure": "a measured one from the Crystallography Open Database"}, "values": {"zero-point_shift_of_the_gap_with_r²SCAN's_phonons_in_meV": -470, "shift_of_the_gap_at_300_K_from_the_static_crystal's_with_r²SCAN's_phonons_in_meV": -869, "change_of_the_gap_with_temperature_near_300_K_with_r²SCAN's_phonons_in_meV/K": -1.94, "change_of_the_gap_with_temperature_near_300_K_at_a_fixed_lattice_with_r²SCAN's_phonons_in_meV/K": -1.499, "zero-point_shift_of_the_gap_at_a_fixed_lattice_with_r²SCAN's_phonons_in_meV": -434, "shift_of_the_gap_at_300_K_at_a_fixed_lattice_with_r²SCAN's_phonons_in_meV": -724, "band_gap_at_300_K_with_r²SCAN's_phonons_in_eV": 5.27, "Fröhlich_coupling_α_of_the_more_strongly_coupled_carrier_with_r²SCAN's_phonons": 11.7}, "notes_on_the_results": {"notes": ["The gap with temperature, by the non-adiabatic theory of Allen, Heine and Cardona in VASP, with r²SCAN's electrons and harmonic phonons in the ground state's own cell. Between the ground state's band edges this calculation has a gap of 6.14 eV.", "At a fixed lattice, zero-point motion moves the valence edge (at X) by +283 meV and the conduction edge (at Γ) by −150, and so the gap by −434. At 300 K these are +447, −278 and −724 meV.", "For comparison, the long-range field of polar phonons alone would bind a hole by 347 meV (α = 12, with ⟨√m⟩² = 3 electron masses), and an electron by 130 meV (α = 4.4, with ⟨√m⟩² = 0.42 electron masses). That is Fröhlich's αħω, with ε∞ = 2.3, ε₀ = 8.1 and a mean polar phonon of 30 meV. The Born charges and ε∞ are by perturbation theory in our DFT code, with r²SCAN.", "The phonons' mean energy is 14 meV. The atoms' root mean square displacements along one axis at 0 and 300 K are, in pm: F 7.9 and 16.6; Cs 4.9 and 15.7.", "The thermal expansion is by the quasi-harmonic approximation to first order, in the learned potential PET-OMAD, on a structure that the potential relaxed and DFT didn't. Put on the ground state's own cell, it changes the volume by +0.93% at 0 K and +3.80% at 300 K. In r²SCAN that moves the gap by −36 and −145 meV, with a slope of −0.441 meV/K near 300 K. A second learned potential, PET-MAD, gives its own expansion, likewise of a structure that it relaxed, by which the gap in r²SCAN moves by −30 and −107 meV, with a slope of −0.327 meV/K. Such potentials' expansions are typically 10 to 20% off measurement.", "In all, the gap lies −470 meV from the static crystal's at 0 K, and −869 meV at 300 K. Near 300 K it changes by −1.940 meV/K: −1.499 by vibrations and −0.441 by expansion. With r²SCAN's static gap of 6.14 eV, that leaves 5.27 eV at 300 K.", "The phonons were calculated in one supercell, of 54 atoms and with one wave vector for its electrons, and interpolated to a mesh of 28×28×28, with a correction for longer polar waves. Halving that mesh moves the shifts at 0 and 300 K by 24 and 4 meV, and the slope by 0.16 meV/K. A hole couples so strongly that it may well trap itself, which this theory leaves out. The sum's broadening, of 20 meV, makes the polar phonons' part of the slope a tenth or two too steep."], "on_the_method": {"caveats": ["A hole couples so strongly that it may well trap itself, which this theory leaves out.", "A second learned potential, PET-MAD, gives its own expansion, likewise of a structure that it relaxed, by which the gap in r²SCAN moves by −30 and −107 meV, with a slope of −0.327 meV/K. Such potentials' expansions are typically 10 to 20% off measurement."]}}, "run_times": {"this_calculation": ["Our DFT code, r²SCAN single point, 8 runs (2 atoms): from 2 s to 4 s (both of those: 9×9×9 k-mesh) on 4 vCPUs (Intel Xeon), summing to 26 s.", "Our DFT code, r²SCAN DFPT permittivity and Born charges with their ground state (2 atoms, 6×6×6 k-mesh): 3 s on 4 vCPUs (Intel Xeon).", "The learned potential PET-OMAD, relaxation, and quasi-harmonic phonons in supercells (2-atom unit cell): 37 s on 4 vCPUs (AMD EPYC).", "Our DFT code, r²SCAN single point with band energies, 9 runs (2 atoms, 6×6×6 k-mesh): from 2 s to 4 s (both of those: bands at 33 k-points) on 4 vCPUs (Intel Xeon), summing to 22 s.", "The learned potential PET-MAD, relaxation, and quasi-harmonic phonons in supercells (2-atom unit cell): 40 s on 4 vCPUs (AMD EPYC)."]}}